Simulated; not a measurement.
{"formula": "TaON", "space_group": "C2/m", "property": "core-level shift in X-ray photoemission", "of": {"line": "N 1s", "reference": "TiN, in space group 225"}, "method": {"name": "r²SCAN without spin–orbit coupling, with a core electron taken out of one atom in a supercell of 72 atoms, and the valence electrons relaxed (ΔSCF). Our own script subtracts the reference crystal's result", "program": "VASP 6.6.1, with our DFT code and pydefect 0.10.1 for a charged supercell's images", "known_error": "In our tests on 16 lines of oxides with a gap, 11 shifts were 0.4 to 1.5 eV above the measured ones, by 1.1 on average, and the others, which were Ti's and those of the narrow-gap Bi₂O₂Se, were up to 0.8 below them."}, "notes": ["The hole leaves the supercell charged. The screening part includes a correction of +0.31 eV for its periodic images, with the electrons' permittivity of 6.2 to 7.4 that our DFT code gives in r²SCAN.", "Counted from the valence band's top, as the known error's measurements of such crystals are too, a shift tells as much of that top as of the atom's charge. Counted from the Fermi level, as most spectra are, the line would lie higher by up to that top's real distance from the conduction band. The top is r²SCAN's, whose error differs between kinds of state, so a small shift between two crystals with unlike tops may be the functional's.", "The sites of N are numbered as the structure lists them, and a value without a site is the mean over its atoms.", "A positive shift is a higher binding energy than the reference's. The initial-state part is from the level's depth in the ground state, and the screening part is positive where the hole is screened less well than in the reference. Satellites, vibrations and surfaces are left out.", "The level's depth is from the crystal's own cell, and the screening part from two runs of the supercell with the same settings, with the hole and without. There the hole's atom is a species of its own, and the others may have softer PAW files.", "The reference was calculated at its measured structure.", "The remaining notes are on the crystal's structure and ground state.", "A real form can lie above another if it is made at high pressure or temperature. DFT can also misrank two forms, as r²SCAN puts rutile above anatase, and hcp Co above bcc.", "The gap in r²SCAN is typically 20 to 30% too narrow, by our tests."], "structure": {"cell": {"a": 13.063, "b": 3.857, "c": 6.722, "beta": 107.68}, "sites": [["Ta", "4i", 0.1023, 0, 0.2078], ["Ta", "4i", 0.1885, 0, 0.8049], ["O", "4i", 0.1403, 0, 0.5065], ["O", "4i", 0.3649, 0, 0.7892], ["N", "4i", 0.0543, 0, 0.863], ["N", "4i", 0.2586, 0, 0.1476]], "relaxed_in": "r²SCAN", "starting_structure": "a measured one from the Crystallography Open Database"}, "values": {"binding_energy_from_the_valence_band_top_eV": 394.57, "binding_energy_shift_eV": -2.6, "initial_state_part_eV": -3.27, "screening_part_eV": 0.67, "binding_energy_from_the_valence_band_top_by_site_eV": {"N1": 394.56, "N2": 394.58}, "binding_energy_shift_by_site_eV": {"N1": -2.61, "N2": -2.59}, "initial_state_part_by_site_eV": {"N1": -3.3, "N2": -3.25}, "screening_part_by_site_eV": {"N1": 0.68, "N2": 0.66}, "counted_from": "the valence band's top", "reference_counted_from": "the Fermi level"}, "ground_state": {"method": "r²SCAN", "program": "our DFT code", "energy_above_hull_meV_per_atom": 42, "magnetic_order": "none"}, "notes_on_the_results": {"notes": ["The remaining notes are on the crystal's structure and ground state.", "The crystal lies 42 meV per atom above another structure of this formula, a measured one (COD 1525454) in space group P2_1/c."]}, "run_times": {"this_property": ["Our DFT code, r²SCAN DFPT permittivity and Born charges with their ground state (12 atoms, 135 k-points, 135-point k-mesh for the density and further k-points of its own for the field's response): 13 s on 16 vCPUs (AMD EPYC).", "pydefect, image-charge correction: 2 s on 4 vCPUs (AMD EPYC).", "Its runs, timed or not, include those on its reference."]}}